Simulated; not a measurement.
{"formula": "Nd3GaO6", "space_group": "Cmc2_1", "property": "band gap", "method": {"name": "HSE06, without phonons or spin–orbit coupling", "program": "our DFT code"}, "notes": ["Real 4f levels can lie within the gap, and absorb light below it.", "Coordinates of k are in the reciprocal axes of the conventional cell.", "The remaining notes are on the crystal's structure and ground state.", "Nd is calculated as trivalent, with its 4f electrons held in the core, so their moment and levels are left out. Its PAW file is pslibrary's, regenerated with an added f projector that was set by agreement with VASP."], "values": {"band_gap_eV": 5.29, "gap_type": "indirect", "valence_top_at": "zone-boundary point k = (0, 1, 0)", "conduction_bottom_at": "Γ", "least_direct_gap_eV": 5.45, "least_direct_gap_at": "Γ"}, "structure": {"cell": {"a": 9.224, "b": 11.56, "c": 5.605}, "sites": [["Nd", "4a", 0, 0.1041, 0], ["Nd", "8b", 0.1927, 0.3938, 0.0438], ["Ga", "4a", 0, 0.3081, 0.5778], ["O", "4a", 0, 0.285, 0.2524], ["O", "4a", 0, 0.4577, 0.7074], ["O", "8b", 0.1537, 0.2398, 0.7441], ["O", "8b", 0.1594, 0.0131, 0.2738]], "relaxed_in": "r²SCAN", "starting_structure": "a measured one from the Crystallography Open Database"}, "ground_state": {"method": "r²SCAN", "program": "our DFT code", "energy_above_hull_meV_per_atom": 0, "band_gap_eV": 4.3, "magnetic_order_without_4f_moments": "none"}, "notes_on_the_results": {"on_the_method": {"known_error": "In our tests on crystals other than halides to which it gave 4 to 6 eV, HSE06 missed 14 measured band gaps by 0.4 eV on average, nearly always too narrow, and 28 edges of absorption by as much, either way."}}, "run_times": {"this_property": ["Our DFT code, HSE06 single point (20 atoms, 16 k-points): 26 s on 16 vCPUs (AMD EPYC)."]}}